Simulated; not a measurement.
{"series": "The structure and bands of amorphous In–Ga–Zn oxides in which Zn is 1/2 of the cations", "what_changes": "how much of the rest is Ga, in place of In, and the rate of cooling where the members' names differ in it", "about": "These values are gathered from the members' own records, and the series may have further members that aren't given here. A pair of members is compared in the methods that have both. The methods disagree on it if two put it in opposite orders, each by more than any stated margin, and it's otherwise too close to tell if one is within that margin. Signs are counted likewise. A percentage is null where the mean size is within the margin. Agreement between methods doesn't show that they're right.", "quantities": [{"quantity": "gap, in eV", "methods_and_checks": ["Plane-wave PAW calculations in the DFT code, on periodic amorphous cells of about 72 metal atoms, which a learned potential quenched and r²SCAN relaxed. The other methods are single points there, and the nuclei are at rest. DD-PBE0 has 1/ε∞ of exact exchange, and HISS is a double range-separated hybrid. DD-RSH-CAM has Thomas and Fermi's range here, counting the d shells, which isn't fitted to ε(q) as the published method's is. Each value is from six to eight cells, which the methods share, so they can agree on a difference that is only the cells' scatter. Cells that began to crystallise were dropped, and r²SCAN aged the rest by keeping the lower forms that passing defects set off. Real films are sputtered or grown, and not quenched. The gap is from the highest filled level to the lowest empty one. The former is a localised tail state, so it isn't a Tauc gap. Before any ageing, eight cells of InGaZnO₄ that were three times as large had mean gaps at Γ 11 ± 4% narrower in r²SCAN and 7 ± 2% in HSE06 than eight of this size (with standard errors). So the gap isn't converged in size, probably since a larger cell holds a deeper tail state. Against measured films, r²SCAN's densities of InGaZnO₄, In₂O₃ and Ga₂O₃ were 2.3% off and the peaks of six bond lengths 0.9% (root mean squares), within our bars of 5 and 2%. Ten measured gaps, of eight compositions from In:Ga:Zn 1:0:1 to Ga₂O₃, were compared with the nearest of ours. On average HSE06's were 21% too narrow, which misses our bar of 15%, r²SCAN's 56%, TASK's 25% and those of G₀W₀ on r²SCAN 6%, while HISS's were 8% too wide, DD-PBE0's 9% and DD-RSH-CAM's 34%. A measured gap is an extrapolated onset, which leaves out the tail states that set these. HSE06's changes with composition were off by 18% of the measured changes (0.14 eV), within our bar of 50%. With no bar set, for InGaZnO₄ and Ga₂O₃ the root of DD-PBE0's ε∞ was 3 to 5% under the refractive index at 620 to 980 nm, and that ε∞ with the ions' part was 1 and 10% over the static permittivity. The masses and edges weren't checked."], "members": [{"member": "In:Ga:Zn = 1:0:1, cooled at 10 K/ps", "note": "r²SCAN's standard error over 7 cells is 0.03. The two DD hybrids take 1/ε∞ = 0.248.", "r²SCAN": 0.9, "TASK": 1.75, "HSE06": 1.97, "HISS": 2.86, "DD-PBE0": 2.64, "DD-RSH-CAM": 3.46, "G₀W₀ on r²SCAN": 2.27}, {"member": "In:Ga:Zn = 5:1:6, cooled at 10 K/ps", "note": "r²SCAN's standard error over 7 cells is 0.02. The two DD hybrids take 1/ε∞ = 0.256.", "r²SCAN": 1.08, "TASK": 1.98, "HSE06": 2.17, "HISS": 3.06, "DD-PBE0": 2.91, "DD-RSH-CAM": 3.73, "G₀W₀ on r²SCAN": 2.51}, {"member": "In:Ga:Zn = 2:1:3, cooled at 10 K/ps", "note": "r²SCAN's standard error over 7 cells is 0.03. The two DD hybrids take 1/ε∞ = 0.26.", "r²SCAN": 1.09, "TASK": 1.98, "HSE06": 2.19, "HISS": 3.1, "DD-PBE0": 2.98, "DD-RSH-CAM": 3.8, "G₀W₀ on r²SCAN": 2.57}, {"member": "In:Ga:Zn = 1:1:2, cooled at 30 K/ps", "note": "r²SCAN's standard error over 8 cells is 0.02. The two DD hybrids take 1/ε∞ = 0.28.", "r²SCAN": 1.36, "TASK": 2.32, "HSE06": 2.49, "HISS": 3.4, "DD-PBE0": 3.48, "DD-RSH-CAM": 4.29, "G₀W₀ on r²SCAN": 2.95}, {"member": "In:Ga:Zn = 0:1:1, cooled at 10 K/ps", "note": "r²SCAN's standard error over 8 cells is 0.07. The two DD hybrids take 1/ε∞ = 0.306.", "r²SCAN": 1.71, "TASK": 2.8, "HSE06": 2.94, "HISS": 3.86, "DD-PBE0": 4.21, "DD-RSH-CAM": 5.03, "G₀W₀ on r²SCAN": 3.6}], "agreement": {"margin": 0.1, "all methods": {"on_each_member's_sign": {"agree": 5, "disagree": 0}, "on_each_pair's_order": {"agree": 9, "disagree": 0, "too_close_to_tell": 1}}, "TASK against r²SCAN": {"on_each_member's_sign": {"agree": 5, "disagree": 0}, "on_each_pair's_order": {"agree": 9, "disagree": 0, "too_close_to_tell": 1}, "mean_difference": 0.938, "mean_absolute_difference_as_percent_of_the_mean_size": 76.4, "mean_absolute_difference_in_changes_between_members_as_percent_of_their_mean_size": 28.9}, "HSE06 against r²SCAN": {"on_each_member's_sign": {"agree": 5, "disagree": 0}, "on_each_pair's_order": {"agree": 9, "disagree": 0, "too_close_to_tell": 1}, "mean_difference": 1.12, "mean_absolute_difference_as_percent_of_the_mean_size": 91.5, "mean_absolute_difference_in_changes_between_members_as_percent_of_their_mean_size": 18.9}, "HISS against r²SCAN": {"on_each_member's_sign": {"agree": 5, "disagree": 0}, "on_each_pair's_order": {"agree": 9, "disagree": 0, "too_close_to_tell": 1}, "mean_difference": 2.03, "mean_absolute_difference_as_percent_of_the_mean_size": 165.1, "mean_absolute_difference_in_changes_between_members_as_percent_of_their_mean_size": 23.2}, "DD-PBE0 against r²SCAN": {"on_each_member's_sign": {"agree": 5, "disagree": 0}, "on_each_pair's_order": {"agree": 9, "disagree": 0, "too_close_to_tell": 1}, "mean_difference": 2.02, "mean_absolute_difference_as_percent_of_the_mean_size": 164.2, "mean_absolute_difference_in_changes_between_members_as_percent_of_their_mean_size": 95.3}, "DD-RSH-CAM against r²SCAN": {"on_each_member's_sign": {"agree": 5, "disagree": 0}, "on_each_pair's_order": {"agree": 9, "disagree": 0, "too_close_to_tell": 1}, "mean_difference": 2.83, "mean_absolute_difference_as_percent_of_the_mean_size": 230.8, "mean_absolute_difference_in_changes_between_members_as_percent_of_their_mean_size": 94.7}, "G₀W₀ on r²SCAN against r²SCAN": {"on_each_member's_sign": {"agree": 5, "disagree": 0}, "on_each_pair's_order": {"agree": 9, "disagree": 0, "too_close_to_tell": 1}, "mean_difference": 1.55, "mean_absolute_difference_as_percent_of_the_mean_size": 126.4, "mean_absolute_difference_in_changes_between_members_as_percent_of_their_mean_size": 63.2}}}, {"quantity": "valence edge against a reference at the O atoms, in eV", "methods_and_checks": ["Plane-wave PAW calculations in the DFT code, on periodic amorphous cells of about 72 metal atoms, which a learned potential quenched and r²SCAN relaxed. The other methods are single points there, and the nuclei are at rest. DD-PBE0 has 1/ε∞ of exact exchange, and HISS is a double range-separated hybrid. DD-RSH-CAM has Thomas and Fermi's range here, counting the d shells, which isn't fitted to ε(q) as the published method's is. Each value is from six to eight cells, which the methods share, so they can agree on a difference that is only the cells' scatter. Cells that began to crystallise were dropped, and r²SCAN aged the rest by keeping the lower forms that passing defects set off. Real films are sputtered or grown, and not quenched. An edge's zero is the electrostatic potential within 0.5 Å of the O nuclei, less the free atom's, as a mean. It depends on the PAW datasets, so only changes between films in one method mean anything. Those aren't band offsets, since the zero moves with O's neighbours, as a core level does. Before any ageing, eight cells of InGaZnO₄ that were three times as large had mean gaps at Γ 11 ± 4% narrower in r²SCAN and 7 ± 2% in HSE06 than eight of this size (with standard errors). So the gap isn't converged in size, probably since a larger cell holds a deeper tail state."], "members": [{"member": "In:Ga:Zn = 1:0:1, cooled at 10 K/ps", "note": "r²SCAN's standard error over 7 cells is 0.02. The two DD hybrids take 1/ε∞ = 0.248.", "r²SCAN": -10.14, "TASK": -10.63, "HSE06": -10.97, "HISS": -11.98, "DD-PBE0": -11.36, "DD-RSH-CAM": -12.23}, {"member": "In:Ga:Zn = 5:1:6, cooled at 10 K/ps", "note": "r²SCAN's standard error over 7 cells is 0.02. The two DD hybrids take 1/ε∞ = 0.256.", "r²SCAN": -10.19, "TASK": -10.69, "HSE06": -11.01, "HISS": -12.03, "DD-PBE0": -11.47, "DD-RSH-CAM": -12.32}, {"member": "In:Ga:Zn = 2:1:3, cooled at 10 K/ps", "note": "r²SCAN's standard error over 7 cells is 0.03. The two DD hybrids take 1/ε∞ = 0.26.", "r²SCAN": -10.05, "TASK": -10.53, "HSE06": -10.89, "HISS": -11.9, "DD-PBE0": -11.37, "DD-RSH-CAM": -12.22}, {"member": "In:Ga:Zn = 1:1:2, cooled at 30 K/ps", "note": "r²SCAN's standard error over 8 cells is 0.009. The two DD hybrids take 1/ε∞ = 0.28.", "r²SCAN": -10.12, "TASK": -10.61, "HSE06": -10.96, "HISS": -11.98, "DD-PBE0": -11.59, "DD-RSH-CAM": -12.44}, {"member": "In:Ga:Zn = 0:1:1, cooled at 10 K/ps", "note": "r²SCAN's standard error over 8 cells is 0.07. The two DD hybrids take 1/ε∞ = 0.306.", "r²SCAN": -9.95, "TASK": -10.42, "HSE06": -10.83, "HISS": -11.83, "DD-PBE0": -11.66, "DD-RSH-CAM": -12.49}], "agreement": {"margin": 0.09, "all methods": {"on_each_member's_sign": {"agree": 5, "disagree": 0}, "on_each_pair's_order": {"agree": 1, "disagree": 3, "too_close_to_tell": 6}}, "TASK against r²SCAN": {"on_each_member's_sign": {"agree": 5, "disagree": 0}, "on_each_pair's_order": {"agree": 5, "disagree": 0, "too_close_to_tell": 5}, "mean_difference": -0.486, "mean_absolute_difference_as_percent_of_the_mean_size": 4.8, "mean_absolute_difference_in_changes_between_members_as_percent_of_their_mean_size": 12.3}, "HSE06 against r²SCAN": {"on_each_member's_sign": {"agree": 5, "disagree": 0}, "on_each_pair's_order": {"agree": 4, "disagree": 0, "too_close_to_tell": 6}, "mean_difference": -0.842, "mean_absolute_difference_as_percent_of_the_mean_size": 8.3, "mean_absolute_difference_in_changes_between_members_as_percent_of_their_mean_size": 22.8}, "HISS against r²SCAN": {"on_each_member's_sign": {"agree": 5, "disagree": 0}, "on_each_pair's_order": {"agree": 4, "disagree": 0, "too_close_to_tell": 6}, "mean_difference": -1.85, "mean_absolute_difference_as_percent_of_the_mean_size": 18.4, "mean_absolute_difference_in_changes_between_members_as_percent_of_their_mean_size": 17.5}, "DD-PBE0 against r²SCAN": {"on_each_member's_sign": {"agree": 5, "disagree": 0}, "on_each_pair's_order": {"agree": 1, "disagree": 3, "too_close_to_tell": 6}, "mean_difference": -1.4, "mean_absolute_difference_as_percent_of_the_mean_size": 13.9, "mean_absolute_difference_in_changes_between_members_as_percent_of_their_mean_size": 205.3}, "DD-RSH-CAM against r²SCAN": {"on_each_member's_sign": {"agree": 5, "disagree": 0}, "on_each_pair's_order": {"agree": 1, "disagree": 3, "too_close_to_tell": 6}, "mean_difference": -2.25, "mean_absolute_difference_as_percent_of_the_mean_size": 22.3, "mean_absolute_difference_in_changes_between_members_as_percent_of_their_mean_size": 191.2}}}, {"quantity": "conduction edge against a reference at the O atoms, in eV", "methods_and_checks": ["Plane-wave PAW calculations in the DFT code, on periodic amorphous cells of about 72 metal atoms, which a learned potential quenched and r²SCAN relaxed. The other methods are single points there, and the nuclei are at rest. DD-PBE0 has 1/ε∞ of exact exchange, and HISS is a double range-separated hybrid. DD-RSH-CAM has Thomas and Fermi's range here, counting the d shells, which isn't fitted to ε(q) as the published method's is. Each value is from six to eight cells, which the methods share, so they can agree on a difference that is only the cells' scatter. Cells that began to crystallise were dropped, and r²SCAN aged the rest by keeping the lower forms that passing defects set off. Real films are sputtered or grown, and not quenched. An edge's zero is the electrostatic potential within 0.5 Å of the O nuclei, less the free atom's, as a mean. It depends on the PAW datasets, so only changes between films in one method mean anything. Those aren't band offsets, since the zero moves with O's neighbours, as a core level does."], "members": [{"member": "In:Ga:Zn = 1:0:1, cooled at 10 K/ps", "note": "r²SCAN's standard error over 7 cells is 0.01. The two DD hybrids take 1/ε∞ = 0.248.", "r²SCAN": -9.24, "TASK": -8.88, "HSE06": -9.0, "HISS": -9.13, "DD-PBE0": -8.72, "DD-RSH-CAM": -8.77}, {"member": "In:Ga:Zn = 5:1:6, cooled at 10 K/ps", "note": "r²SCAN's standard error over 7 cells is 0.009. The two DD hybrids take 1/ε∞ = 0.256.", "r²SCAN": -9.11, "TASK": -8.72, "HSE06": -8.85, "HISS": -8.97, "DD-PBE0": -8.55, "DD-RSH-CAM": -8.59}, {"member": "In:Ga:Zn = 2:1:3, cooled at 10 K/ps", "note": "r²SCAN's standard error over 7 cells is 0.01. The two DD hybrids take 1/ε∞ = 0.26.", "r²SCAN": -8.96, "TASK": -8.55, "HSE06": -8.69, "HISS": -8.8, "DD-PBE0": -8.39, "DD-RSH-CAM": -8.42}, {"member": "In:Ga:Zn = 1:1:2, cooled at 30 K/ps", "note": "r²SCAN's standard error over 8 cells is 0.01. The two DD hybrids take 1/ε∞ = 0.28.", "r²SCAN": -8.77, "TASK": -8.29, "HSE06": -8.47, "HISS": -8.58, "DD-PBE0": -8.12, "DD-RSH-CAM": -8.15}, {"member": "In:Ga:Zn = 0:1:1, cooled at 10 K/ps", "note": "r²SCAN's standard error over 8 cells is 0.007. The two DD hybrids take 1/ε∞ = 0.306.", "r²SCAN": -8.24, "TASK": -7.62, "HSE06": -7.89, "HISS": -7.97, "DD-PBE0": -7.45, "DD-RSH-CAM": -7.46}], "agreement": {"margin": 0.03, "all methods": {"on_each_member's_sign": {"agree": 5, "disagree": 0}, "on_each_pair's_order": {"agree": 10, "disagree": 0}}, "TASK against r²SCAN": {"on_each_member's_sign": {"agree": 5, "disagree": 0}, "on_each_pair's_order": {"agree": 10, "disagree": 0}, "mean_difference": 0.452, "mean_absolute_difference_as_percent_of_the_mean_size": 5.1, "mean_absolute_difference_in_changes_between_members_as_percent_of_their_mean_size": 26.1}, "HSE06 against r²SCAN": {"on_each_member's_sign": {"agree": 5, "disagree": 0}, "on_each_pair's_order": {"agree": 10, "disagree": 0}, "mean_difference": 0.284, "mean_absolute_difference_as_percent_of_the_mean_size": 3.2, "mean_absolute_difference_in_changes_between_members_as_percent_of_their_mean_size": 11.1}, "HISS against r²SCAN": {"on_each_member's_sign": {"agree": 5, "disagree": 0}, "on_each_pair's_order": {"agree": 10, "disagree": 0}, "mean_difference": 0.174, "mean_absolute_difference_as_percent_of_the_mean_size": 2.0, "mean_absolute_difference_in_changes_between_members_as_percent_of_their_mean_size": 15.8}, "DD-PBE0 against r²SCAN": {"on_each_member's_sign": {"agree": 5, "disagree": 0}, "on_each_pair's_order": {"agree": 10, "disagree": 0}, "mean_difference": 0.618, "mean_absolute_difference_as_percent_of_the_mean_size": 7.0, "mean_absolute_difference_in_changes_between_members_as_percent_of_their_mean_size": 26.9}, "DD-RSH-CAM against r²SCAN": {"on_each_member's_sign": {"agree": 5, "disagree": 0}, "on_each_pair's_order": {"agree": 10, "disagree": 0}, "mean_difference": 0.586, "mean_absolute_difference_as_percent_of_the_mean_size": 6.6, "mean_absolute_difference_in_changes_between_members_as_percent_of_their_mean_size": 30.8}}}, {"quantity": "electron's effective mass, in m₀", "methods_and_checks": ["Plane-wave PAW calculations in the DFT code, on periodic amorphous cells of about 72 metal atoms, which a learned potential quenched and r²SCAN relaxed. The other methods are single points there, and the nuclei are at rest. Each value is from six to eight cells, which the methods share, so they can agree on a difference that is only the cells' scatter. Cells that began to crystallise were dropped, and r²SCAN aged the rest by keeping the lower forms that passing defects set off. Real films are sputtered or grown, and not quenched. The mass is the mean of three at the conduction band's minimum, with no carriers."], "members": [{"member": "In:Ga:Zn = 1:0:1, cooled at 10 K/ps", "note": "r²SCAN's standard error over 7 cells is 0.002.", "r²SCAN": 0.194, "TASK": 0.251, "HSE06": 0.228}, {"member": "In:Ga:Zn = 5:1:6, cooled at 10 K/ps", "note": "r²SCAN's standard error over 7 cells is 0.002.", "r²SCAN": 0.204, "TASK": 0.262, "HSE06": 0.237}, {"member": "In:Ga:Zn = 2:1:3, cooled at 10 K/ps", "note": "r²SCAN's standard error over 7 cells is 0.002.", "r²SCAN": 0.213, "TASK": 0.269, "HSE06": 0.243}, {"member": "In:Ga:Zn = 1:1:2, cooled at 30 K/ps", "note": "r²SCAN's standard error over 8 cells is 0.002.", "r²SCAN": 0.238, "TASK": 0.299, "HSE06": 0.268}, {"member": "In:Ga:Zn = 0:1:1, cooled at 10 K/ps", "note": "r²SCAN's standard error over 8 cells is 0.002.", "r²SCAN": 0.27, "TASK": 0.326, "HSE06": 0.295}], "agreement": {"margin": 0.004, "all methods": {"on_each_member's_sign": {"agree": 5, "disagree": 0}, "on_each_pair's_order": {"agree": 10, "disagree": 0}}, "TASK against r²SCAN": {"on_each_member's_sign": {"agree": 5, "disagree": 0}, "on_each_pair's_order": {"agree": 10, "disagree": 0}, "mean_difference": 0.0576, "mean_absolute_difference_as_percent_of_the_mean_size": 25.7, "mean_absolute_difference_in_changes_between_members_as_percent_of_their_mean_size": 6.5}, "HSE06 against r²SCAN": {"on_each_member's_sign": {"agree": 5, "disagree": 0}, "on_each_pair's_order": {"agree": 10, "disagree": 0}, "mean_difference": 0.0304, "mean_absolute_difference_as_percent_of_the_mean_size": 13.6, "mean_absolute_difference_in_changes_between_members_as_percent_of_their_mean_size": 11.3}}}, {"quantity": "optical permittivity ε∞", "methods_and_checks": ["Plane-wave PAW calculations in the DFT code, on periodic amorphous cells of about 72 metal atoms, which a learned potential quenched and r²SCAN relaxed. The other methods are single points there, and the nuclei are at rest. Each value is from six to eight cells, which the methods share, so they can agree on a difference that is only the cells' scatter. Cells that began to crystallise were dropped, and r²SCAN aged the rest by keeping the lower forms that passing defects set off. Real films are sputtered or grown, and not quenched. DD-PBE0's share of exact exchange is here 1.11 over r²SCAN's ε∞ of the cell."], "members": [{"member": "In:Ga:Zn = 1:0:1, cooled at 10 K/ps", "note": "r²SCAN's standard error over 7 cells is 0.02.", "r²SCAN": 4.53, "DD-PBE0": 4.03}, {"member": "In:Ga:Zn = 5:1:6, cooled at 10 K/ps", "note": "r²SCAN's standard error over 7 cells is 0.01.", "r²SCAN": 4.39, "DD-PBE0": 3.9}, {"member": "In:Ga:Zn = 2:1:3, cooled at 10 K/ps", "note": "r²SCAN's standard error over 7 cells is 0.03.", "r²SCAN": 4.3, "DD-PBE0": 3.84}, {"member": "In:Ga:Zn = 1:1:2, cooled at 30 K/ps", "note": "r²SCAN's standard error over 8 cells is 0.03.", "r²SCAN": 4.01, "DD-PBE0": 3.57}, {"member": "In:Ga:Zn = 0:1:1, cooled at 10 K/ps", "note": "r²SCAN's standard error over 8 cells is 0.02.", "r²SCAN": 3.67, "DD-PBE0": 3.27}], "agreement": {"margin": 0.05, "DD-PBE0 against r²SCAN": {"on_each_member's_sign": {"agree": 5, "disagree": 0}, "on_each_pair's_order": {"agree": 10, "disagree": 0}, "mean_difference": -0.458, "mean_absolute_difference_as_percent_of_the_mean_size": 11.0, "mean_absolute_difference_in_changes_between_members_as_percent_of_their_mean_size": 11.9}}}, {"quantity": "ions' part of the static permittivity", "methods_and_checks": ["Plane-wave PAW calculations in the DFT code, on periodic amorphous cells of about 72 metal atoms, which a learned potential quenched and r²SCAN relaxed. The other methods are single points there, and the nuclei are at rest. Each value is from six to eight cells, which the methods share, so they can agree on a difference that is only the cells' scatter. Cells that began to crystallise were dropped, and r²SCAN aged the rest by keeping the lower forms that passing defects set off. Real films are sputtered or grown, and not quenched. The ions' part is harmonic and at fixed strain, and one soft mode can raise it greatly, so a film's is its cells' median."], "members": [{"member": "In:Ga:Zn = 1:0:1, cooled at 10 K/ps", "note": "r²SCAN's standard error over 7 cells is 0.2.", "r²SCAN": 10.6}, {"member": "In:Ga:Zn = 5:1:6, cooled at 10 K/ps", "note": "r²SCAN's standard error over 7 cells is 0.3.", "r²SCAN": 9.7}, {"member": "In:Ga:Zn = 2:1:3, cooled at 10 K/ps", "note": "r²SCAN's standard error over 7 cells is 0.4.", "r²SCAN": 10.5}, {"member": "In:Ga:Zn = 1:1:2, cooled at 30 K/ps", "note": "r²SCAN's standard error over 8 cells is 0.4.", "r²SCAN": 8.0}, {"member": "In:Ga:Zn = 0:1:1, cooled at 10 K/ps", "note": "r²SCAN's standard error over 8 cells is 0.3.", "r²SCAN": 7.5}]}, {"quantity": "density, in g/cm³", "methods_and_checks": ["Plane-wave PAW calculations in the DFT code, on periodic amorphous cells of about 72 metal atoms, which a learned potential quenched and r²SCAN relaxed. The other methods are single points there, and the nuclei are at rest. Each value is from six to eight cells, which the methods share, so they can agree on a difference that is only the cells' scatter. Cells that began to crystallise were dropped, and r²SCAN aged the rest by keeping the lower forms that passing defects set off. Real films are sputtered or grown, and not quenched."], "members": [{"member": "In:Ga:Zn = 1:0:1, cooled at 10 K/ps", "note": "r²SCAN's standard error over 7 cells is 0.03.", "r²SCAN": 6.32}, {"member": "In:Ga:Zn = 5:1:6, cooled at 10 K/ps", "note": "r²SCAN's standard error over 7 cells is 0.02.", "r²SCAN": 6.14}, {"member": "In:Ga:Zn = 2:1:3, cooled at 10 K/ps", "note": "r²SCAN's standard error over 7 cells is 0.04.", "r²SCAN": 6.06}, {"member": "In:Ga:Zn = 1:1:2, cooled at 30 K/ps", "note": "r²SCAN's standard error over 8 cells is 0.04.", "r²SCAN": 5.67}, {"member": "In:Ga:Zn = 0:1:1, cooled at 10 K/ps", "note": "r²SCAN's standard error over 8 cells is 0.03.", "r²SCAN": 5.17}]}, {"quantity": "mean In–O bond, in Å", "methods_and_checks": ["Plane-wave PAW calculations in the DFT code, on periodic amorphous cells of about 72 metal atoms, which a learned potential quenched and r²SCAN relaxed. The other methods are single points there, and the nuclei are at rest. Each value is from six to eight cells, which the methods share, so they can agree on a difference that is only the cells' scatter. Cells that began to crystallise were dropped, and r²SCAN aged the rest by keeping the lower forms that passing defects set off. Real films are sputtered or grown, and not quenched. A metal atom is bonded to each O within 2.65 Å for In, 2.4 for Ga and 2.5 for Zn."], "members": [{"member": "In:Ga:Zn = 1:0:1, cooled at 10 K/ps", "note": "r²SCAN's standard error over 7 cells is 0.002.", "r²SCAN": 2.184}, {"member": "In:Ga:Zn = 5:1:6, cooled at 10 K/ps", "note": "r²SCAN's standard error over 7 cells is 0.002.", "r²SCAN": 2.179}, {"member": "In:Ga:Zn = 2:1:3, cooled at 10 K/ps", "note": "r²SCAN's standard error over 7 cells is 0.004.", "r²SCAN": 2.187}, {"member": "In:Ga:Zn = 1:1:2, cooled at 30 K/ps", "note": "r²SCAN's standard error over 8 cells is 0.002.", "r²SCAN": 2.174}]}, {"quantity": "mean Zn–O bond, in Å", "methods_and_checks": ["Plane-wave PAW calculations in the DFT code, on periodic amorphous cells of about 72 metal atoms, which a learned potential quenched and r²SCAN relaxed. The other methods are single points there, and the nuclei are at rest. Each value is from six to eight cells, which the methods share, so they can agree on a difference that is only the cells' scatter. Cells that began to crystallise were dropped, and r²SCAN aged the rest by keeping the lower forms that passing defects set off. Real films are sputtered or grown, and not quenched. A metal atom is bonded to each O within 2.65 Å for In, 2.4 for Ga and 2.5 for Zn."], "members": [{"member": "In:Ga:Zn = 1:0:1, cooled at 10 K/ps", "note": "r²SCAN's standard error over 7 cells is 0.004.", "r²SCAN": 2.002}, {"member": "In:Ga:Zn = 5:1:6, cooled at 10 K/ps", "note": "r²SCAN's standard error over 7 cells is 0.002.", "r²SCAN": 2.012}, {"member": "In:Ga:Zn = 2:1:3, cooled at 10 K/ps", "note": "r²SCAN's standard error over 7 cells is 0.004.", "r²SCAN": 2.008}, {"member": "In:Ga:Zn = 1:1:2, cooled at 30 K/ps", "note": "r²SCAN's standard error over 8 cells is 0.003.", "r²SCAN": 2.006}, {"member": "In:Ga:Zn = 0:1:1, cooled at 10 K/ps", "note": "r²SCAN's standard error over 8 cells is 0.003.", "r²SCAN": 2.006}]}, {"quantity": "mean number of bonds of In", "methods_and_checks": ["Plane-wave PAW calculations in the DFT code, on periodic amorphous cells of about 72 metal atoms, which a learned potential quenched and r²SCAN relaxed. The other methods are single points there, and the nuclei are at rest. Each value is from six to eight cells, which the methods share, so they can agree on a difference that is only the cells' scatter. Cells that began to crystallise were dropped, and r²SCAN aged the rest by keeping the lower forms that passing defects set off. Real films are sputtered or grown, and not quenched. A metal atom is bonded to each O within 2.65 Å for In, 2.4 for Ga and 2.5 for Zn."], "members": [{"member": "In:Ga:Zn = 1:0:1, cooled at 10 K/ps", "note": "r²SCAN's standard error over 7 cells is 0.03.", "r²SCAN": 5.49}, {"member": "In:Ga:Zn = 5:1:6, cooled at 10 K/ps", "note": "r²SCAN's standard error over 7 cells is 0.03.", "r²SCAN": 5.42}, {"member": "In:Ga:Zn = 2:1:3, cooled at 10 K/ps", "note": "r²SCAN's standard error over 7 cells is 0.06.", "r²SCAN": 5.52}, {"member": "In:Ga:Zn = 1:1:2, cooled at 30 K/ps", "note": "r²SCAN's standard error over 8 cells is 0.04.", "r²SCAN": 5.43}]}, {"quantity": "mean number of bonds of Zn", "methods_and_checks": ["Plane-wave PAW calculations in the DFT code, on periodic amorphous cells of about 72 metal atoms, which a learned potential quenched and r²SCAN relaxed. The other methods are single points there, and the nuclei are at rest. Each value is from six to eight cells, which the methods share, so they can agree on a difference that is only the cells' scatter. Cells that began to crystallise were dropped, and r²SCAN aged the rest by keeping the lower forms that passing defects set off. Real films are sputtered or grown, and not quenched. A metal atom is bonded to each O within 2.65 Å for In, 2.4 for Ga and 2.5 for Zn."], "members": [{"member": "In:Ga:Zn = 1:0:1, cooled at 10 K/ps", "note": "r²SCAN's standard error over 7 cells is 0.03.", "r²SCAN": 4.14}, {"member": "In:Ga:Zn = 5:1:6, cooled at 10 K/ps", "note": "r²SCAN's standard error over 7 cells is 0.02.", "r²SCAN": 4.21}, {"member": "In:Ga:Zn = 2:1:3, cooled at 10 K/ps", "note": "r²SCAN's standard error over 7 cells is 0.04.", "r²SCAN": 4.17}, {"member": "In:Ga:Zn = 1:1:2, cooled at 30 K/ps", "note": "r²SCAN's standard error over 8 cells is 0.03.", "r²SCAN": 4.14}, {"member": "In:Ga:Zn = 0:1:1, cooled at 10 K/ps", "note": "r²SCAN's standard error over 8 cells is 0.03.", "r²SCAN": 4.15}]}, {"quantity": "mean number of bonds of O", "methods_and_checks": ["Plane-wave PAW calculations in the DFT code, on periodic amorphous cells of about 72 metal atoms, which a learned potential quenched and r²SCAN relaxed. The other methods are single points there, and the nuclei are at rest. Each value is from six to eight cells, which the methods share, so they can agree on a difference that is only the cells' scatter. Cells that began to crystallise were dropped, and r²SCAN aged the rest by keeping the lower forms that passing defects set off. Real films are sputtered or grown, and not quenched. A metal atom is bonded to each O within 2.65 Å for In, 2.4 for Ga and 2.5 for Zn."], "members": [{"member": "In:Ga:Zn = 1:0:1, cooled at 10 K/ps", "note": "r²SCAN's standard error over 7 cells is 0.02.", "r²SCAN": 3.85}, {"member": "In:Ga:Zn = 5:1:6, cooled at 10 K/ps", "note": "r²SCAN's standard error over 7 cells is 0.01.", "r²SCAN": 3.77}, {"member": "In:Ga:Zn = 2:1:3, cooled at 10 K/ps", "note": "r²SCAN's standard error over 7 cells is 0.02.", "r²SCAN": 3.71}, {"member": "In:Ga:Zn = 1:1:2, cooled at 30 K/ps", "note": "r²SCAN's standard error over 8 cells is 0.01.", "r²SCAN": 3.57}, {"member": "In:Ga:Zn = 0:1:1, cooled at 10 K/ps", "note": "r²SCAN's standard error over 8 cells is 0.01.", "r²SCAN": 3.33}]}, {"quantity": "mean Ga–O bond, in Å", "methods_and_checks": ["Plane-wave PAW calculations in the DFT code, on periodic amorphous cells of about 72 metal atoms, which a learned potential quenched and r²SCAN relaxed. The other methods are single points there, and the nuclei are at rest. Each value is from six to eight cells, which the methods share, so they can agree on a difference that is only the cells' scatter. Cells that began to crystallise were dropped, and r²SCAN aged the rest by keeping the lower forms that passing defects set off. Real films are sputtered or grown, and not quenched. A metal atom is bonded to each O within 2.65 Å for In, 2.4 for Ga and 2.5 for Zn."], "members": [{"member": "In:Ga:Zn = 5:1:6, cooled at 10 K/ps", "note": "r²SCAN's standard error over 7 cells is 0.004.", "r²SCAN": 1.869}, {"member": "In:Ga:Zn = 2:1:3, cooled at 10 K/ps", "note": "r²SCAN's standard error over 7 cells is 0.005.", "r²SCAN": 1.885}, {"member": "In:Ga:Zn = 1:1:2, cooled at 30 K/ps", "note": "r²SCAN's standard error over 8 cells is 0.004.", "r²SCAN": 1.871}, {"member": "In:Ga:Zn = 0:1:1, cooled at 10 K/ps", "note": "r²SCAN's standard error over 8 cells is 0.002.", "r²SCAN": 1.874}]}, {"quantity": "mean number of bonds of Ga", "methods_and_checks": ["Plane-wave PAW calculations in the DFT code, on periodic amorphous cells of about 72 metal atoms, which a learned potential quenched and r²SCAN relaxed. The other methods are single points there, and the nuclei are at rest. Each value is from six to eight cells, which the methods share, so they can agree on a difference that is only the cells' scatter. Cells that began to crystallise were dropped, and r²SCAN aged the rest by keeping the lower forms that passing defects set off. Real films are sputtered or grown, and not quenched. A metal atom is bonded to each O within 2.65 Å for In, 2.4 for Ga and 2.5 for Zn."], "members": [{"member": "In:Ga:Zn = 5:1:6, cooled at 10 K/ps", "note": "r²SCAN's standard error over 7 cells is 0.02.", "r²SCAN": 4.14}, {"member": "In:Ga:Zn = 2:1:3, cooled at 10 K/ps", "note": "r²SCAN's standard error over 7 cells is 0.05.", "r²SCAN": 4.26}, {"member": "In:Ga:Zn = 1:1:2, cooled at 30 K/ps", "note": "r²SCAN's standard error over 8 cells is 0.03.", "r²SCAN": 4.15}, {"member": "In:Ga:Zn = 0:1:1, cooled at 10 K/ps", "note": "r²SCAN's standard error over 8 cells is 0.02.", "r²SCAN": 4.19}]}]}